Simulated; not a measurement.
{"formula": "Sr2HfO4", "space_group": "I4/mmm", "property": "point defect", "of": {"defect": "interstitial Hf"}, "method": {"name": "HSE06 supercell at one k-point, with the atoms held where r²SCAN left them after a search in PBEsol, and corrected for its size", "program": "VASP 6.6.1, with our DFT code for the band gap and the permittivities, and pydefect 0.10.1 for the correction"}, "notes": ["Charges from +4 to +2 were calculated, in a supercell of 63 atoms whose images lie 10.8 Å apart. There, at one mean-value k-point, away from Γ, VASP relaxed nine defect structures with PBEsol, and then, with r²SCAN, the best at each charge that the defect held. A relaxation stops, often at its first step in the second functional, once it is predicted to gain under 4 meV more in the first or 8 meV in the second, and that gain is counted. One that runs out of steps may have up to 50 meV left. The size correction (after Kumagai and Oba) uses a static permittivity of 16 to 92 by axis.", "Where Hf has a partly filled d or f shell, its levels are less sure, since its structures and spins come from semilocal functionals, and a hybrid too can misplace such a shell.", "Each charge's spin was chosen at a k-point that splits degenerate levels, and in PBEsol unless another came close there, so a higher one may be the true one. Only its likeliest places were calculated, so a lower one may have been missed. Only the nearest neighbours are listed, so longer bonds may be left out.", "The remaining notes are on the crystal's structure and ground state.", "The gap in r²SCAN is typically 20 to 30% too narrow, by our tests."], "caution": "Some of these results are doubtful; see the notes after them.", "values": {"host_band_gap_eV": 5.27, "stable_charges": null, "transition_levels": [{"charges": "+4/+2", "above_valence_band_eV": 3.92, "below_conduction_band_eV": 1.35}, {"charges": "+2/+1", "above_valence_band_eV": null, "below_conduction_band_eV": null}, {"charges": "+1/0", "above_valence_band_eV": null, "below_conduction_band_eV": null}]}, "structure": {"cell": {"a": 4.09, "c": 12.745}, "sites": [["Sr", "4e", 0, 0, 0.3526], ["Hf", "2a", 0, 0, 0], ["O", "4c", 0, 0.5, 0], ["O", "4e", 0, 0, 0.1643]], "relaxed_in": "r²SCAN", "starting_structure": "a calculated one from the Materials Project"}, "ground_state": {"method": "r²SCAN", "program": "our DFT code", "energy_above_hull_meV_per_atom": 25, "magnetic_order": "none"}, "notes_on_the_results": {"notes": ["The perfect crystal gains by a distortion that a defect or a carrier set off in another calculation, so it is probably unstable at 0 K, and these numbers are for the undistorted form.", "VASP then ran HSE06 on three of the defect's structures and on the perfect cell, with the atoms held. Those are the states that were stable in r²SCAN or might become so, with any other spin that lay lowest in PBEsol but that neither of the two could hold, and the hybrid hasn't tested any other charge. The valence-band top is the perfect cell's highest level, moved by r²SCAN's step from its k-point to the true top, and the gap of 5.3 eV is HSE06's by our DFT code. These values leave out spin–orbit coupling, which hardly changes the ground state's gap.", "The study in r²SCAN has these doubts. Whether a charge more negative than +2 is stable isn't known, since that turns on an energy that this method can't give. The hybrid ran only on its structures, so a level beside a charge of +1 and 0 isn't settled here either.", "As the Fermi level rises through the gap, the defect's charge seems to go from +4 to +2, then +1, then 0. (+4/+2) lies 3.92 eV above the valence-band top and 1.35 eV below the conduction-band bottom. It takes more than one electron at once, but there the charge +3 lies 0.05 eV higher, so near that a negative U isn't shown. (+2/+1) isn't settled: at a charge of +1, its electron might trap itself in so polar a crystal, and no distortion that would trap it was calculated. (+1/0) isn't settled: at a charge of +1, its electron might trap itself in so polar a crystal, and no distortion that would trap it was calculated. It isn't known whether the defect can turn negative.", "Counting from the valence-band top, the study from r²SCAN's energies, in the same gap, has (+4/+2) at 3.91 eV; (+2/+1) not settled; (+1/0) not settled. Not all of that study's levels are settled.", "At a charge of +4, it has 5 O at 1.93 to 2.15 Å, and one Sr atom has moved 1.0 Å away from it. At a charge of +2, it has 4 O at 2.01 to 2.11 Å, and one Sr atom has moved 1.9 Å away from it.", "HSE06 often makes so wide a gap too narrow, by a few tenths of an eV or, in the widest, by over 2 eV, so levels may lie further from one edge or both than is given, and one just inside the true gap may be missed.", "The remaining notes are on the crystal's structure and ground state.", "Another structure of this formula, one from the Materials Project in space group P4_2/ncm, lies 13 meV per atom below the crystal."], "on_the_method": {"known_error": "This sort of defect wasn't checked systematically, but donors' levels deeper than 0.1 eV were 0.3 eV from measured ones on average, and anion vacancies' 0.5 eV."}}, "run_times": {"this_property": ["Our DFT code, r²SCAN single point (7 atoms, 100 k-points): 8 s on 4 vCPUs (AMD EPYC).", "Our DFT code, HSE06 single point with band energies (7 atoms, 75 k-points, bands at 3 k-points): 24 s on 16 vCPUs (AMD EPYC).", "Our DFT code, r²SCAN single point with band energies (7 atoms, 243 k-points, bands at 4 k-points): 8 s on 4 vCPUs (AMD EPYC).", "Our DFT code, r²SCAN DFPT Γ-point phonons, permittivity and Born charges with their ground state (7 atoms, 100 k-points, further k-points of its own for the field's response): 38 s on 4 vCPUs (AMD EPYC).", "pydefect, finite-size charge corrections, 15 runs: 2 to 3 s each on 4 vCPUs, summing to 36 s.", "Its runs, timed or not, include those on the perfect crystal, and the semilocal search for the defect's structures."]}}